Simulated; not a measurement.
{"series": "Permittivity and gap: rock-salt MO with 4 Sr for M in 16 formula units, with its cations in a quasi-random order, stress-free", "what_changes": "M", "about": "These values are gathered from the members' own records, and the series may have further members that aren't given here. A pair of members is compared in the methods that have both. The methods disagree on it if two put it in opposite orders, each by more than any stated margin, and it's otherwise too close to tell if one is within that margin. Signs are counted likewise. A percentage is null where the mean size is within the margin. Agreement between methods doesn't show that they're right.", "quantities": [{"quantity": "1000 over the mean static permittivity"}, {"quantity": "the permittivity between fields of ±1 MV/cm along the most polarisable axis", "methods_and_checks": ["DFT in VASP at 0 K, in small ordered cells, from structures that the learned potential PET-MAD proposed. Each functional has its own relaxations. For such cells it has no check against measurements. A doped cell is one arrangement in one shape of cell, either of which can decide the sign of a change."], "agreement": {"margin": 1.4, "all methods": {"on_each_pair's_order": {"agree": 1, "disagree": 0}}}}, {"quantity": "the gap, in eV", "methods_and_checks": ["DFT in VASP at 0 K, in small ordered cells, from structures that the learned potential PET-MAD proposed. Each functional has its own relaxations, but for the hybrids and any G₀W₀, which are on the r²SCAN+rVV10 structures. Of the checks against measurements that bear on such cells, HSE06 passed 1 and missed none, as the members' records say. A doped cell is one arrangement in one shape of cell, either of which can decide the sign of a change."], "agreement": {"margin": 0.02, "all methods": {"on_each_pair's_order": {"agree": 0, "disagree": 1}}, "HSE06 against r²SCAN+rVV10": {"on_each_pair's_order": {"agree": 0, "disagree": 0, "too_close_to_tell": 1}, "mean_difference": 1.06, "mean_absolute_difference_as_percent_of_the_mean_size": 26.9}, "dielectric-dependent hybrid against r²SCAN+rVV10": {"on_each_pair's_order": {"agree": 0, "disagree": 0, "too_close_to_tell": 1}, "mean_difference": 1.98, "mean_absolute_difference_as_percent_of_the_mean_size": 50.3}}}]}